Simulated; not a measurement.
{"formula": "CrTa3(PO4)6", "space_group": "R3", "property": "surface energy and band edges", "of": {"face": "(1 0 -1 1)", "terminations": ["CrO, with O at 0.51 Å and PO at 0.73 Å beneath it as cut", "O, with PO at 0.25 Å, O at 0.48 Å and O at 0.59 Å beneath it as cut"]}, "method": {"name": "r²SCAN+U (U = 1 eV on Cr) on a slab, with HSE06 for the band edges that are marked so", "program": "dft"}, "notes": ["The cut breaks 4.5 Cr–O (1.97 Å), 3.0 P–O (1.55 Å) and 1.5 Ta–O (1.98 Å) bonds per nm², for the two new faces together.", "The slab's two sides differ, so its energy and stress are their means, and any pair of numbers is in the order of the terminations.", "With a U, the d or f electrons at a face may have several states, and no other was sought.", "The slab is bare and stoichiometric. A learned potential (PET-OMat) chose its cut and starting positions, from which r²SCAN+U relaxed it, with its middle held.", "The values leave out spin–orbit coupling.", "The remaining notes are on the crystal's structure and ground state.", "In our tests on oxides, the gap in r²SCAN with a U missed measured ones by 0.5 eV on average, and was about as often too wide as too narrow.", "r²SCAN+U can choose the wrong magnetic order, or give one to a crystal that really has none."], "caution": "Some of these results are doubtful; see the notes after them.", "values": {"mean_surface_energy_J_per_m2": null, "ionisation_energy_eV": null, "electron_affinity_eV": null}, "structure": {"cell": {"a": 8.597, "c": 22.245}, "sites": [["Cr", "3a", 0, 0, 0.0007], ["Ta", "3a", 0, 0, 0.2158], ["Ta", "3a", 0, 0, 0.4986], ["Ta", "3a", 0, 0, 0.7132], ["P", "9b", 0.0041, 0.2795, 0.104], ["P", "9b", 0.0078, 0.7176, 0.6073], ["O", "9b", 0.0115, 0.8194, 0.2649], ["O", "9b", 0.0155, 0.8235, 0.5504], ["O", "9b", 0.0492, 0.2107, 0.7608], ["O", "9b", 0.0576, 0.2098, 0.0511], ["O", "9b", 0.1525, 0.4749, 0.1158], ["O", "9b", 0.1608, 0.4725, 0.8289], ["O", "9b", 0.1818, 0.7223, 0.6156], ["O", "9b", 0.1749, 0.7113, 0.3272]], "relaxed_in": "r²SCAN+U (U = 1 eV on Cr)", "starting_structure": "a guess, made by putting other elements into another crystal's structure, and relaxing or resizing it with learned potentials", "slab": {"atoms": 102, "thickness_A": 21.2, "surface_cell": {"a": 8.6, "b": 8.92, "gamma": 118.8}}}, "ground_state": {"method": "r²SCAN+U", "program": "dft", "energy_above_hull_meV_per_atom": 0, "magnetic_order": "ferromagnetic", "kind_of_order_is_decided_in_this_method": false}, "notes_on_the_results": {"notes": ["The slab, or the cell that it's set against, may not have kept the crystal's state of spins and orbitals, since the slab has under a quarter of that cell's gap. So its figures are unreliable, and none is given as a value.", "The remaining notes are on the crystal's structure and ground state.", "The magnetic order is undecided, since the lowest states are too close to rank with confidence. The spins lie 8.6 Å or more apart and hardly couple, so they would be paramagnetic at all but the lowest temperatures."], "on_the_method": {"known_error": "None applies, since it gives no value."}}, "run_times": {"this_property": ["The learned potential PET-OMat, first guess at the structure, which DFT may not use (34 atoms): 13 s on 4 vCPUs (AMD EPYC).", "The learned potential PET-OMat, screening and relaxations of candidate slabs, 7 runs: from 7 s (at most 96 atoms) to 16 min (at most 200 atoms, 11 faces) on 16 vCPUs (AMD EPYC), summing to 40 min.", "r²SCAN+U single point, 28 runs (spin-polarised): from 26 s (34 atoms, 36 k-points) to 18 min (102 atoms, 49 k-points, cell with vacuum) on 16 vCPUs, summing to 2.3 h.", "r²SCAN+U single point, 4 runs (170 atoms, 35 k-points, spin-polarised, cell with vacuum): 15 to 29 min each on 32 vCPUs, summing to 80 min.", "r²SCAN+U relaxation in a fixed cell, 9 runs (spin-polarised, cell with vacuum): from 70 s (68 atoms, 4 k-points, 11 steps) to 16 min (170 atoms, 6 k-points, 10 steps) on 16 vCPUs, summing to 79 min.", "r²SCAN+U relaxation in a fixed cell (170 atoms, 15 k-points, spin-polarised, cell with vacuum, 5 steps): 11 min on 32 vCPUs (AMD EPYC).", "r²SCAN+U single point with band energies, 3 runs (spin-polarised, cell with vacuum): from 15 min to 21 min (both of those: 170 atoms, 12 k-points, bands at 17 k-points) on 16 vCPUs, summing to 57 min.", "r²SCAN+U single point with band energies (34 atoms, 16 k-points, bands at 1 k-point, spin-polarised): 50 s on 4 vCPUs (Intel Xeon).", "HSE06 single point with band energies (34 atoms, 16 k-points, bands at 2 k-points, spin-polarised): 93 s on 16 vCPUs (AMD EPYC).", "HSE06 single point, 4 runs (spin-polarised, cell with vacuum): from 9.0 min (102 atoms, 4 k-points) to 17 min (102 atoms, 6 k-points) on 16 vCPUs, summing to 47 min.", "Together these used 145 vCPU-hours.", "These runs were for 5 cuts of its faces together."]}}